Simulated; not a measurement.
{"fragment": "cyclo[CH2CHCHCHCHCH]", "formula": "C6H7", "face": "Ir(211)", "about": "Part of a network of reactions for the thermal atomic layer deposition of Ir on itself. The slab was cut from the crystal at rev-vdW-DF2's lattice (a = 3.859 Å), and is 8.5 Å thick, with its lowest 50% of atoms held. It has (111) terraces three atoms wide, between (100) steps. In rev-vdW-DF2's tests of this slab with Cl, CO and an adatom, a finer k-mesh than the energies' moved an energy of adsorption by up to 0.008 eV (0.4%), a wider cell (where the site was the same) by 0.009 eV (0.5%), and more held layers by 0.02 eV (1.2%), where the percentages are of those energies' mean size.", "method": "Plane-wave PAW DFT. rev-vdW-DF2 made the structures and vibrations, from starts that learned potentials proposed, and r²SCAN+rVV10, optB88-vdW and RPBE are single points on those structures. optB88-vdW is close kin to rev-vdW-DF2, so their agreement shows little, and RPBE has no dispersion, so it binds large fragments too weakly. A star marks what is adsorbed. Each fragment is alone in its cell on a clean face, where a film that grows is crowded and rough. Energies are electronic, with no zero-point energy unless they say so. The slab is Ir72, with its lowest 36 atoms held, in a cell of 1.09 nm² by 25 Å, with a dipole correction. Its k-mesh is 2×2 shifted for structures and 3×3 shifted for energies, which are extrapolated from a Gaussian smearing of 0.2 eV. Each energy had a search for lower electronic states. rev-vdW-DF2's also tested for a magnet, and the other methods have spin only where it found one. Free molecules and solids were relaxed in rev-vdW-DF2 too, in cells and meshes of their own, and each method has one cutoff for them and the slab. Atoms count as bonded within 1.22 times the sum of their covalent radii plus 0.1 Å, and hollows of different stacking aren't told apart. Wavenumbers are with the slab held still, so by the reduced mass the stretch of a bond to one of its atoms is too low, by up to about half where that atom is much the lighter.", "search": "The learned potential PET-MAD relaxed 112 starts, which were made by docking it at random sites. It then tried 96 changes to the lowest. Another learned potential relaxed 144 more starts. DFT relaxed 5 of the proposed structures.", "known_errors": ["Against 9 binding energies of H, O and small molecules on Ru, Rh and Ir, derived from measurements, the mean absolute error was 0.33 eV (29% of the mean size) in rev-vdW-DF2, 0.49 (43%) in r²SCAN+rVV10, 0.33 (29%) in optB88-vdW and 0.29 (25%) in RPBE. In rev-vdW-DF2, all of them were too strong. RPBE's error is mostly that of NH₃ and two alkanes, which it binds too weakly or not at all. In rev-vdW-DF2, 7 differences between them of over 0.2 eV (0.61 on average) were 25% off, and 100% had the right sign. So rev-vdW-DF2 missed our pass mark (0.2 eV and 25%, with differences under 50% off and 85% right in sign). Trends between faces are barely tested. No measured case had a halogen, a precursor or a large ligand, or was on Mo or a compound.", "A random 75 early fragments were searched again, about three times as hard and from another seed. In rev-vdW-DF2 that found a state over 0.1 eV lower (3% of a mean formation energy) in 6 of them, by at most 0.8 eV. The larger ones among them had had about 50 to 65 starts on PET-MAD, where later ones have 112."], "first_starts_that_became_something_else_on_PET-MAD": {"cyclo[CCHCH2CHCHCH]* + H*": 9, "cyclo[CCHCHCH2CHCH]* + H*": 5, "cyclo[CCH2CHCHCHCH]* + H*": 2, "[CH]1[CH][CH]2[CH][CH]2[CH2]1*": 2, "others": 2}, "formation_energy_eV": {"reaction": "6 CH4(g) → cyclo[CH2CHCHCHCHCH]* + 8.5 H2(g)", "rev-vdW-DF2": 3.39, "r²SCAN+rVV10": 3.81, "optB88-vdW": 3.49, "RPBE": 5.6, "range": "2.21 eV, 54% of their mean size (0.42 eV without RPBE)", "signs": "agree"}, "in_rev-vdW-DF2": {"bonded": "C to 1 Ir (×5)", "bonds_to_the_slab_Å": {"C1–Ir(s)": [2.19], "C3–Ir(s)": [2.18], "C5–Ir(s)": [2.17], "C10–Ir(s)": [2.16], "C12–Ir(s)": [2.21]}, "own_bonds_Å": {"C1–C3": 1.44, "C3–C5": 1.5, "C5–C7": 1.53, "C7–C10": 1.51, "C1–C12": 1.46, "C10–C12": 1.43}, "bader_charge_e": -0.12, "bader_charges_e": {"C1": -0.09, "C3": -0.1, "C5": -0.08, "C7": 0.06, "C10": -0.09, "C12": -0.08}, "work_function_eV": {"clean": 5.53, "with_it": 4.63}, "d_band_centre_of_the_bonded_atoms_when_clean_eV": -2.03, "largest_move_of_a_slab_atom_Å": 0.12, "wavenumbers_cm-1": "115 118 143 292 352 392 414 500 534 558 594 787 802 815 840 861 880 923 937 970 1017 1037 1094 1114 1151 1232 1288 1323 1347 1379 1398 1421 2837 2941 2989 3023 3049 3062 3073", "poses_and_their_eV_above_it_on_the_structures_mesh": [["C to 1 Ir (×5)", 0.0], ["C to 1 Ir (×5)", 0.06], ["C to 1 Ir (×5)", 0.08]], "structure_Å": "C1 0.00 0.00 2.14; H2 0.95 0.13 2.66; C3 -0.51 -1.32 1.88; H4 0.06 -2.18 2.25; C5 -1.96 -1.53 1.56; H6 -2.27 -2.57 1.74; C7 -2.85 -0.52 2.28; H8 -2.85 -0.77 3.36; H9 -3.89 -0.60 1.93; C10 -2.33 0.89 2.11; H11 -2.97 1.69 2.52; C12 -0.92 1.14 2.11; H13 -0.53 2.12 2.39; Ir(s) 0.39 -0.54 0.06; Ir(s) -2.07 -1.33 -0.61; Ir(s) -1.76 1.28 0.07"}, "run_times": ["a search for a fragment's poses with the learned potential PET-MAD (85 atoms): 661 s on 16 vCPUs (AMD EPYC).", "relaxations with a learned potential, and not DFT (85 atoms): 12 s on one shared H100.", "rev-vdW-DF2 relaxation of a slab, 6 runs (72 to 85 atoms): 37 to 537 s each on 16 vCPUs (AMD EPYC, Intel Xeon).", "rev-vdW-DF2 single point on a slab, with a search for lower electronic states, 3 runs (72 to 85 atoms): 23 to 334 s each on 16 vCPUs (AMD EPYC).", "r²SCAN+rVV10 single point on a slab, with a search for lower electronic states, 2 runs (72 to 85 atoms): 120 to 178 s each on 16 vCPUs (AMD EPYC).", "optB88-vdW single point on a slab, with a search for lower electronic states, 2 runs (72 to 85 atoms): 48 to 64 s each on 16 vCPUs (AMD EPYC, Intel Xeon).", "RPBE single point on a slab, with a search for lower electronic states, 2 runs (72 to 85 atoms): 37 to 102 s each on 16 vCPUs (AMD EPYC, Intel Xeon).", "rev-vdW-DF2 force constants of an adsorbate by finite differences in the DFT code, 3 runs (85 atoms): 529 to 1,357 s each on 16 vCPUs (Intel Xeon)."]}